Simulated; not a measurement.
{"case": "F as an interstitial at the interface of Si on Si₀.₇₅Ge₀.₂₅(001)", "method": "The results below are calculated by density functional theory, and not measured. Each follows the name of its functional. The learned potential PET-MAD relaxed 185 starting structures. From its lowest, the roomiest holes and displacements of the best, r²SCAN in our DFT code (PAW, 500 eV, Gaussian smearing of 0.1 eV) relaxed 31 to 0.02 eV/Å on a shifted 3×3 k-mesh, and gave the listed sites' values on 7×7. The cell keeps the clean superlattice's size. HSE06, also in our DFT code, ran on the whole cell at r²SCAN's structures. Its value is its difference from r²SCAN on 3×3, added to r²SCAN's. Taking that on 2×2 instead moves the energies and shifts that are given by up to 0.01 eV. Band edges are the bulk crystal's in the same functional, placed in the cell by the potential at its atoms. For the lower density, only each region's lowest site, and any undistorted rival of a distorted one, were relaxed again by r²SCAN in a wider cell, with spin where they had it and values on 4×4. The meshes leave a change of under about 0.03 eV between the densities unresolved. A site has spin only where a moment is given. Nothing has spin–orbit coupling.", "check_against_measurements": "Eight partition energies, of B, P and As between Si or Ge and SiGe and of Be and Zn at junctions on GaAs and InP, were compared with values worked out from measured concentrations, after scaling to the measured alloy where that differed. r²SCAN had the preferred side right in all eight and missed them by 0.05 eV (root mean square), and HSE06 by 0.07 eV, against 0.12 eV for guessing no preference. Arsenic was tested only against Ge, and the values on Si are means over two ordered alloys, of which that with 25% Ge gave P no preference. No measurement tested the segregation energies to the interface itself, the shifts, the offsets, any interstitial, any other dopant or host, or any other sort of junction.", "numerical_checks": "In 13 cases at such junctions, r²SCAN single points in VASP came within 0.02 eV of our DFT code's for one segregation energy each and any shift, and a finer k-mesh moved those by up to 0.02 eV. A longer search found no lower site for that energy. In eight more, with Li, Na, Cu, Br, Tl, Pb, Sc and Cd, r²SCAN in VASP came within 0.03 eV.", "limits": "This is one ordered interface at 0 K, with one dopant atom in each cell. It has no steps, dislocations, vacancies, clusters or second phases, which can dominate a real sample, and nothing tests whether so much of the dopant would dissolve.", "interface": "Calculated figures here are r²SCAN's, unless another method is named. The cell is a coherent (001) superlattice of 27 Å of Si₀.₇₅Ge₀.₂₅ and 27 Å of Si, in the diamond structure, at r²SCAN's lattice constant of Si₀.₇₅Ge₀.₂₅ (a = 5.495 Å). The Si is stretched by 0.9% in the plane. The Si₀.₇₅Ge₀.₂₅ is an ordered stand-in for the random alloy, in which every atom has one Ge and three Si neighbours. Its planes come in pairs, alternately of pure Si and half Ge, and it ends at both faces in one plane of pure Si. The atoms and the period were relaxed in r²SCAN from the ideal lattice's sites. No intermixed or stepped interface was tried, and there are no dislocations.", "definitions": "The segregation energy is that of the cell with F on the lowest site found at the interface, less that with it on the lowest found in one side's interior, both as an interstitial. It is negative where the dopant prefers the interface, which reaches from about 2.8 Å under the boundary to 2.7 Å over it. The boundary is the height at which Si₀.₇₅Ge₀.₂₅, below, meets Si. The energies in sites count from that lowest site at the interface. Every cell is neutral and has one dopant, so in an interior too the dopants form a sheet. Its carriers can pass to the other side, 1 to 2 nm away, so that reference isn't a bulk crystal's at a set Fermi level. The shift is the rise that the dopant gives to the bands of Si against those of Si₀.₇₅Ge₀.₂₅, from the electrostatic potential at each side's deep atoms, followed along its slope to the boundary. Only one of the cell's two interfaces is doped. An offset is the edge of Si less that of Si₀.₇₅Ge₀.₂₅. F was also tried in place of Ge or Si, with DFT only where the potential put that near the lowest. Sites that replace different atoms are compared at the chemical potentials that the crystals Si₃Ge and Si set.", "warnings": ["The alloy is one ordered arrangement. In r²SCAN two such alloys on Si departed from a steady trend with Ge by about 0.1 eV in the conduction offset and 0.06 eV in donors' energies, so smaller values needn't have a random alloy's sign."], "dopant_density_in_1e14_per_cm2": 1.66, "segregation_energy_eV": {"from the interior of Si₀.₇₅Ge₀.₂₅": {"r2SCAN": -0.06, "HSE06": -0.07}, "from the interior of Si": {"r2SCAN": -0.01, "HSE06": -0.02}}, "band_offset_shift_eV": {"r2SCAN": null, "HSE06": null}, "lowest_site_at_the_interface": {"relaxed_in": "r2SCAN", "place": "the interface", "sort": "as an interstitial", "height_over_the_boundary_A": 1.1, "neighbours": "2 Si at 1.76 to 1.78 Å"}, "partition_energy_eV": {"inside Si less inside Si₀.₇₅Ge₀.₂₅": {"r2SCAN": -0.05, "HSE06": -0.06}}, "band_offsets_eV": {"r2SCAN": {"clean": {"valence": -0.06, "conduction": -0.06}}, "HSE06": {"clean": {"valence": -0.09, "conduction": -0.06}}}, "at_a_lower_density_in_r2SCAN": {"dopant_density_in_1e14_per_cm2": 0.83, "segregation_energy_eV": {"from the interior of Si₀.₇₅Ge₀.₂₅": -0.03, "from the interior of Si": -0.02}, "band_offset_shift_eV": null, "neighbours_at_the_interface": "2 Si at 1.76 to 1.77 Å"}, "sites": [{"relaxed_in": "r2SCAN", "place": "the interior of Si₀.₇₅Ge₀.₂₅", "sort": "as an interstitial", "height_over_the_boundary_A": -16.8, "neighbours": "2 Si at 1.76 to 1.77 Å", "counts_as_the_interface": false, "energy_eV": {"r2SCAN": 0.06, "HSE06": 0.07}}, {"relaxed_in": "r2SCAN", "place": "the interior of Si₀.₇₅Ge₀.₂₅", "sort": "as an interstitial", "height_over_the_boundary_A": -11.5, "neighbours": "1 Si at 1.79 Å", "counts_as_the_interface": false, "energy_eV": {"r2SCAN": 0.18}}, {"relaxed_in": "r2SCAN", "place": "the interface", "sort": "as an interstitial", "height_over_the_boundary_A": 1.1, "neighbours": "2 Si at 1.76 to 1.78 Å", "counts_as_the_interface": true, "energy_eV": {"r2SCAN": 0.0, "HSE06": 0.0}, "band_offset_shift_eV": {"r2SCAN": null, "HSE06": null}}, {"relaxed_in": "r2SCAN", "place": "the interface", "sort": "as an interstitial", "height_over_the_boundary_A": 1.7, "neighbours": "2 Si at 1.75 to 1.79 Å", "counts_as_the_interface": true, "energy_eV": {"r2SCAN": 0.01}, "band_offset_shift_eV": {"r2SCAN": null}}, {"relaxed_in": "r2SCAN", "place": "the interface", "sort": "as an interstitial", "height_over_the_boundary_A": 2.4, "neighbours": "2 Si at 1.76 to 1.78 Å", "counts_as_the_interface": true, "energy_eV": {"r2SCAN": 0.01}, "band_offset_shift_eV": {"r2SCAN": null}}, {"relaxed_in": "r2SCAN", "place": "the interface", "sort": "as an interstitial", "height_over_the_boundary_A": 3.0, "neighbours": "2 Si at 1.75 to 1.79 Å", "counts_as_the_interface": true, "energy_eV": {"r2SCAN": 0.0, "HSE06": 0.0}, "band_offset_shift_eV": {"r2SCAN": null, "HSE06": null}}, {"relaxed_in": "r2SCAN", "place": "the interior of Si", "sort": "as an interstitial", "height_over_the_boundary_A": 11.9, "neighbours": "2 Si at 1.76 to 1.78 Å", "counts_as_the_interface": false, "energy_eV": {"r2SCAN": 0.01, "HSE06": 0.02}}], "change_in_an_electrons_potential_energy": {"about": "In r²SCAN, with the dopant on that lowest site: the median over the other atoms in slices of 4 Å, against the deep atoms of Si₀.₇₅Ge₀.₂₅.", "height_over_the_boundary_A": [-25, -22, -19, -14, -10, -6, -2, 2, 6, 10, 14, 18, 22, 26], "eV": [0.05, 0.04, 0.03, 0.01, -0.03, -0.09, -0.22, -0.27, -0.14, -0.02, 0.03, 0.05, 0.06, 0.06]}, "why_null": ["For r²SCAN's shift, HSE06's shift, the lower density's shift and a shift in sites: the doped cell has a partly filled band or bent bands, so that the shift depends on where it's read."], "structures": {"about": "Cartesian positions in Å, both relaxed in r²SCAN. The doped one has the lowest site at the interface, and began from PET-MAD's relaxed structure. Atoms count from 1.", "cell": [[7.7711, 0.0, 0.0], [0.0, 7.7711, 0.0], [0.0, 0.0, 54.504]], "boundary_z": 27.49, "clean": ["Si 3.889 1.916 0.688", "Si 0.004 5.802 0.689", "Si 3.889 5.855 0.688", "Si 0.003 1.969 0.688", "Ge -0.028 0.000 2.053", "Ge 3.858 3.886 2.053", "Si 3.914 0.000 2.068", "Si 0.029 3.886 2.067", "Ge 1.962 0.000 3.456", "Ge 5.848 3.885 3.457", "Si 5.813 0.000 3.469", "Si 1.928 3.885 3.469", "Si 1.944 1.959 4.836", "Si 5.830 5.844 4.836", "Si 1.944 5.811 4.836", "Si 5.830 1.926 4.836", "Si 3.887 1.922 6.182", "Si 0.001 5.807 6.182", "Si 3.887 5.848 6.182", "Si 0.001 1.963 6.182", "Ge -0.022 -0.001 7.554", "Ge 3.863 3.885 7.553", "Si 3.906 0.000 7.556", "Si 0.021 3.885 7.557", "Ge 1.964 0.000 8.957", "Ge 5.849 3.885 8.956", "Si 5.809 -0.001 8.958", "Si 1.924 3.885 8.958", "Si 1.942 1.961 10.330", "Si 5.828 5.847 10.330", "Si 1.942 5.809 10.330", "Si 5.828 1.923 10.330", "Si 3.885 1.923 11.676", "Si -0.001 5.808 11.676", "Si 3.885 5.848 11.676", "Si -0.001 1.962 11.676", "Ge -0.023 -0.001 13.049", "Ge 3.862 3.885 13.049", "Si 3.903 0.000 13.050", "Si 0.018 3.885 13.050", "Ge 1.962 0.001 14.452", "Ge 5.848 3.886 14.452", "Si 5.807 0.000 14.451", "Si 1.921 3.886 14.451", "Si 1.941 1.963 15.825", "Si 5.825 5.848 15.825", "Si 1.940 5.809 15.825", "Si 5.826 1.924 15.824", "Si 3.883 1.924 17.171", "Si -0.003 5.810 17.170", "Si 3.883 5.848 17.171", "Si -0.003 1.963 17.170", "Ge -0.023 0.000 18.544", "Ge 3.862 3.886 18.544", "Si 3.902 0.001 18.543", "Si 0.016 3.886 18.543", "Ge 1.963 0.001 19.948", "Ge 5.847 3.886 19.947", "Si 5.805 0.001 19.944", "Si 1.919 3.886 19.944", "Si 1.940 1.965 21.319", "Si 5.826 5.849 21.319", "Si 1.940 5.808 21.319", "Si 5.825 1.923 21.319", "Si 3.882 1.927 22.665", "Si -0.003 5.813 22.665", "Si 3.882 5.846 22.665", "Si -0.003 1.960 22.665", "Ge -0.020 0.001 24.044", "Ge 3.865 3.887 24.044", "Si 3.900 0.001 24.032", "Si 0.014 3.886 24.032", "Ge 1.969 0.000 25.447", "Ge 5.855 3.885 25.448", "Si 5.799 0.000 25.433", "Si 1.913 3.886 25.433", "Si 1.939 1.969 26.813", "Si 5.825 5.856 26.812", "Si 1.939 5.802 26.813", "Si 5.825 1.916 26.813", "Si 3.882 1.950 28.161", "Si -0.003 5.835 28.162", "Si 3.882 5.821 28.161", "Si -0.003 1.936 28.161", "Si 0.005 0.000 29.520", "Si 3.891 3.885 29.520", "Si 3.876 0.000 29.507", "Si -0.009 3.886 29.508", "Si 1.943 0.000 30.871", "Si 5.829 3.885 30.871", "Si 5.824 0.000 30.859", "Si 1.938 3.885 30.859", "Si 1.941 1.946 32.217", "Si 5.827 5.831 32.217", "Si 1.941 5.825 32.217", "Si 5.827 1.940 32.217", "Si 3.884 1.944 33.569", "Si -0.001 5.829 33.568", "Si 3.884 5.827 33.568", "Si -0.002 1.942 33.569", "Si 0.000 0.000 34.921", "Si 3.885 3.886 34.921", "Si 3.883 0.000 34.919", "Si -0.002 3.886 34.919", "Si 1.942 0.000 36.273", "Si 5.828 3.885 36.273", "Si 5.827 0.000 36.271", "Si 1.941 3.885 36.271", "Si 1.942 1.943 37.624", "Si 5.827 5.829 37.623", "Si 1.942 5.828 37.623", "Si 5.827 1.942 37.623", "Si 3.885 1.943 38.975", "Si -0.001 5.828 38.975", "Si 3.885 5.828 38.975", "Si -0.001 1.943 38.975", "Si 0.000 0.000 40.326", "Si 3.885 3.885 40.327", "Si 3.885 0.000 40.327", "Si -0.001 3.886 40.327", "Si 1.942 0.000 41.678", "Si 5.828 3.886 41.678", "Si 5.828 0.000 41.678", "Si 1.943 3.886 41.678", "Si 1.943 1.943 43.030", "Si 5.828 5.828 43.030", "Si 1.943 5.829 43.030", "Si 5.828 1.943 43.030", "Si 3.886 1.943 44.381", "Si 0.000 5.828 44.381", "Si 3.886 5.829 44.381", "Si 0.000 1.943 44.382", "Si 0.000 0.000 45.732", "Si 3.886 3.886 45.732", "Si 3.886 0.000 45.734", "Si 0.001 3.886 45.734", "Si 1.942 0.001 47.084", "Si 5.828 3.886 47.084", "Si 5.830 0.001 47.085", "Si 1.945 3.886 47.086", "Si 1.944 1.942 48.437", "Si 5.829 5.828 48.436", "Si 1.944 5.830 48.436", "Si 5.829 1.944 48.436", "Si 3.887 1.941 49.788", "Si 0.001 5.826 49.788", "Si 3.887 5.831 49.788", "Si 0.001 1.946 49.788", "Si -0.001 0.001 51.133", "Si 3.885 3.886 51.133", "Si 3.890 0.000 51.146", "Si 0.004 3.886 51.146", "Si 1.938 0.000 52.485", "Si 5.823 3.886 52.485", "Si 5.837 0.000 52.498", "Si 1.952 3.886 52.497", "Si 1.946 1.936 53.843", "Si 5.832 5.821 53.844", "Si 1.946 5.836 53.843", "Si 5.831 1.950 53.844"], "doped": ["Si 3.902 2.015 0.798", "Si 0.017 5.900 0.798", "Si 3.902 5.954 0.798", "Si 0.017 2.068 0.798", "Ge -0.014 0.097 2.160", "Ge 3.872 3.983 2.160", "Si 3.928 0.097 2.174", "Si 0.042 3.983 2.174", "Ge 1.976 0.093 3.559", "Ge 5.862 3.978 3.559", "Si 5.827 0.093 3.572", "Si 1.941 3.978 3.572", "Si 1.958 2.051 4.935", "Si 5.844 5.936 4.935", "Si 1.958 5.903 4.935", "Si 5.844 2.018 4.936", "Si 3.901 2.010 6.278", "Si 0.015 5.895 6.278", "Si 3.901 5.936 6.278", "Si 0.016 2.051 6.278", "Ge -0.007 0.086 7.646", "Ge 3.878 3.972 7.646", "Si 3.921 0.086 7.648", "Si 0.036 3.972 7.649", "Ge 1.979 0.081 9.045", "Ge 5.864 3.967 9.046", "Si 5.824 0.081 9.046", "Si 1.939 3.968 9.047", "Si 1.958 2.041 10.415", "Si 5.843 5.928 10.416", "Si 1.958 5.890 10.416", "Si 5.843 2.004 10.415", "Si 3.901 1.999 11.759", "Si 0.015 5.886 11.759", "Si 3.901 5.925 11.760", "Si 0.015 2.038 11.757", "Ge -0.007 0.076 13.127", "Ge 3.879 3.960 13.127", "Si 3.920 0.075 13.130", "Si 0.035 3.959 13.126", "Ge 1.978 0.071 14.529", "Ge 5.866 3.954 14.525", "Si 5.824 0.071 14.528", "Si 1.937 3.954 14.524", "Si 1.957 2.033 15.899", "Si 5.845 5.915 15.894", "Si 1.956 5.875 15.894", "Si 5.844 1.994 15.899", "Si 3.900 1.992 17.240", "Si 0.015 5.871 17.240", "Si 3.900 5.908 17.231", "Si 0.015 2.028 17.244", "Ge -0.006 0.061 18.608", "Ge 3.879 3.953 18.612", "Si 3.920 0.057 18.594", "Si 0.035 3.951 18.616", "Ge 1.988 0.052 20.000", "Ge 5.865 3.947 20.018", "Si 5.815 0.050 19.996", "Si 1.938 3.948 20.015", "Si 1.966 2.011 21.367", "Si 5.841 5.913 21.387", "Si 1.959 5.874 21.388", "Si 5.832 1.966 21.364", "Si 3.900 1.973 22.723", "Si 0.014 5.880 22.729", "Si 3.900 5.906 22.736", "Si 0.012 1.983 22.680", "Ge -0.004 0.070 24.128", "Ge 3.880 3.934 24.101", "Si 3.919 0.060 24.109", "Si 0.027 3.903 24.013", "Ge 1.995 0.055 25.540", "Ge 5.906 3.889 25.460", "Si 5.810 0.066 25.525", "Si 1.890 3.873 25.434", "Si 1.953 2.038 26.915", "Si 5.921 5.861 26.806", "Si 1.871 5.780 26.784", "Si 5.841 1.991 26.920", "Si 3.899 2.228 28.264", "Si 0.019 5.914 28.258", "Si 3.897 5.535 27.930", "Si 0.013 2.041 28.268", "Si 0.028 0.108 29.618", "Si 3.904 4.064 29.704", "Si 3.892 0.587 29.939", "Si 0.008 3.991 29.626", "Si 1.893 0.173 31.078", "Si 5.865 4.031 31.013", "Si 5.906 0.151 31.044", "Si 1.931 4.036 31.004", "Si 1.927 2.125 32.402", "Si 5.848 5.969 32.371", "Si 1.949 5.971 32.373", "Si 5.857 2.106 32.388", "Si 3.896 2.084 33.717", "Si 0.012 5.975 33.732", "Si 3.898 5.965 33.717", "Si 0.004 2.110 33.769", "Si 0.011 0.145 35.086", "Si 3.899 4.025 35.073", "Si 3.896 0.138 35.070", "Si 0.007 4.046 35.104", "Si 1.957 0.136 36.426", "Si 5.832 4.029 36.436", "Si 5.835 0.136 36.426", "Si 1.960 4.026 36.431", "Si 1.957 2.078 37.774", "Si 5.834 5.969 37.782", "Si 1.958 5.967 37.779", "Si 5.837 2.079 37.775", "Si 3.897 2.074 39.127", "Si 0.011 5.960 39.124", "Si 3.896 5.963 39.133", "Si 0.012 2.074 39.121", "Si 0.012 0.131 40.472", "Si 3.897 4.016 40.475", "Si 3.897 0.133 40.478", "Si 0.012 4.015 40.471", "Si 1.953 0.127 41.823", "Si 5.841 4.011 41.821", "Si 5.842 0.127 41.823", "Si 1.954 4.011 41.822", "Si 1.954 2.068 43.172", "Si 5.842 5.953 43.170", "Si 1.954 5.953 43.170", "Si 5.842 2.068 43.171", "Si 3.898 2.063 44.518", "Si 0.013 5.948 44.519", "Si 3.898 5.949 44.518", "Si 0.013 2.064 44.520", "Si 0.013 0.119 45.866", "Si 3.899 4.005 45.866", "Si 3.899 0.119 45.867", "Si 0.014 4.005 45.869", "Si 1.955 0.115 47.214", "Si 5.841 4.001 47.215", "Si 5.843 0.115 47.216", "Si 1.958 4.000 47.216", "Si 1.957 2.055 48.563", "Si 5.842 5.941 48.564", "Si 1.957 5.943 48.564", "Si 5.842 2.057 48.563", "Si 3.900 2.049 49.912", "Si 0.014 5.935 49.912", "Si 3.900 5.940 49.912", "Si 0.014 2.055 49.911", "Si 0.012 0.108 51.254", "Si 3.898 3.994 51.254", "Si 3.903 0.108 51.266", "Si 0.018 3.993 51.266", "Si 1.951 0.104 52.602", "Si 5.836 3.989 52.602", "Si 5.851 0.104 52.614", "Si 1.965 3.989 52.614", "Si 1.959 2.038 53.957", "Si 5.845 5.924 53.957", "Si 1.959 5.938 53.957", "Si 5.845 2.053 53.957", "F 3.783 7.134 28.659"]}, "run_times": ["r²SCAN relaxation in our DFT code, 36 runs (160 to 321 atoms): 93 to 565 s each on 16 vCPUs (AMD EPYC, Intel Xeon).", "search of the dopant's sites with the learned potential PET-MAD (160 atoms): 311 s on 16 vCPUs (Intel Xeon).", "r²SCAN single point in our DFT code, 25 runs (160 to 161 atoms): 30 to 417 s each on 16 vCPUs (AMD EPYC).", "HSE06 single point in our DFT code, 5 runs (160 to 161 atoms): 128 to 167 s each on 32 vCPUs (AMD EPYC).", "HSE06 single point in our DFT code, 5 runs (160 to 161 atoms): 96 to 147 s each on 16 vCPUs (AMD EPYC).", "r²SCAN single point in our DFT code, 4 runs (320 to 321 atoms): 146 to 340 s each on 32 vCPUs (AMD EPYC).", "r²SCAN band edges of a bulk crystal in our DFT code, 4 runs (2 to 8 atoms): 5 to 10 s each on 16 vCPUs (AMD EPYC).", "HSE06 band edges of a bulk crystal in our DFT code, 2 runs (2 to 8 atoms): 11 to 12 s each on 16 vCPUs (AMD EPYC)."]}